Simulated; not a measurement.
{"formula": "CsDyCdSe3", "space_group": "Cmcm", "property": "refractive index and optical absorption", "method": {"name": "r²SCAN+rVV10 by independent particles, moved to HSE06's gap, without excitons, local fields, phonons or spin–orbit coupling", "program": "our DFT code"}, "notes": ["The 4f electrons of Dy are held in the core, so every transition from or to them is missing, and the real crystal can absorb light below these onsets.", "The onsets share the error of HSE06's gap. In our tests on six semiconductors with 4f electrons in the core, HSE06's gap was narrower than the measured one, mostly an edge of absorption, by 0.35 eV on average and by up to 0.6.", "The remaining notes are on the crystal's structure and ground state.", "Dy is calculated as trivalent, with its 4f electrons held in the core, so their moment and levels are left out. Its PAW file is pslibrary's, regenerated with an added f projector that was set by agreement with VASP.", "The gap in r²SCAN+rVV10 is usually too narrow, but the 4f levels that are left out, above all Pr's and Tb's, can really lie inside a wide gap, and make the real one narrower still."], "values": {"refractive_index_at_long_wavelengths": 2.32, "electronic_permittivity": 5.36, "refractive_index_at_589_nm": 2.46, "refractive_index_at_589_nm_by_polarisation": {"along a": 2.49, "along b": 2.36, "along c": 2.52}, "birefringence_at_long_wavelengths": 0.125, "birefringence_at_589_nm": 0.162, "abbe_number": 12, "onset_of_direct_absorption_at_1_per_μm_eV": 3.19, "onset_above_band_gap_eV": 0.08, "onset_of_direct_absorption_at_10_per_μm_eV": 3.62, "direct_absorption_at_589_nm_per_μm": 0, "efficiency_of_an_ideal_solar_cell_0.5_μm_thick_by_direct_absorption_percent": 2.9}, "structure": {"cell": {"a": 4.239, "b": 15.825, "c": 11.058}, "sites": [["Cs", "4c", 0, 0.257, 0.25], ["Dy", "4a", 0, 0, 0], ["Cd", "4c", 0, 0.543, 0.25], ["Se", "4c", 0, 0.9407, 0.25], ["Se", "8f", 0, 0.3792, 0.5439]], "relaxed_in": "r²SCAN+rVV10", "starting_structure": "a measured one from the Crystallography Open Database"}, "ground_state": {"method": "r²SCAN+rVV10", "program": "our DFT code", "energy_above_hull_meV_per_atom": 0, "magnetic_order_without_4f_moments": "none"}, "notes_on_the_results": {"notes": ["Every transition is moved up by 0.46 eV, which makes the least direct gap 3.12 eV, as in HSE06. That is also its band gap.", "The transition across r²SCAN+rVV10's least direct gap, at Γ, is allowed: its Kane energy 2|p|²/m is 1.51 eV, as a mean over polarisations (4.5 along a, 0.00 along b and 0.00 along c). Another strong transition lies only 0.11 eV higher, and isn't counted.", "Some polarisation reaches 1 per μm at 3.16 eV, and at 3.26 eV all of them do, a spread of 0.10 eV. By axis, it is first reached at 3.16 eV along a, 3.26 eV along b and 3.22 eV along c.", "Up to 10 eV, the mean ε₂, smoothed, has peaks of 8.8 at 4.6 eV, 8.3 at 5.3 eV and 7.4 at 6.0 eV.", "Sunlight (AM1.5G) offers 1.3 mA/cm² above the band gap of 3.12 eV, of which a film 500 nm thick on a mirror, with no reflection at its front, absorbs 1.1. With only the radiative loss of a perfect absorber with that gap, a film's efficiency would be 2.9%."], "on_the_method": {"known_error": "We have no test with 4f electrons held in the core, and in our tests on 54 other crystals with direct gaps over 1.2 eV, it missed the refractive index measured below the gap by 3% on average."}}, "run_times": {"this_property": ["Our DFT code, HSE06 single point with band energies (12 atoms, 24 k-points, bands at 3 k-points): 70 s on 16 vCPUs (AMD EPYC).", "Our DFT code, r²SCAN+rVV10 single point with independent-particle optics, 2 runs (12 atoms, 81 k-points): 39 s (1 k-point for the optics, 38 empty bands) and 8.9 min (75 empty bands) on 4 vCPUs (AMD EPYC).", "Together these used 57 vCPU-minutes."]}}